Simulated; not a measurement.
{"formula": "Sc4Pd2AuIn", "space_group": "R-3m", "property": "Mössbauer parameters", "of": {"nucleus": "197Au"}, "method": {"name": "r²SCAN", "program": "dft", "known_error": "Those of linear gold(I) were 11 to 38% too small, and those of square-planar gold(III) up to 1.9 mm/s off, most of all where the measured one is near zero."}, "notes": ["Spin–orbit coupling is left out, which can move the gradients at and beside Au and In. In our tests it moved some heavy elements' by next to nothing, and Bi's in Bi₂Se₃ by over half.", "The line was fitted to shifts from −1.47 to +2.45 mm/s, so one outside that range may be further off."], "values": {"sites": {"Au": {"isomer_shift_mm_per_s": null, "quadrupole_splitting_mm_per_s": 0.67, "Vzz_1e21_V_per_m2": 6.36, "asymmetry": 0, "Vzz_axis": "along c (towards a neighbouring Sc)"}}}, "structure": {"cell": {"a": 4.778, "c": 23.537}, "sites": [["Sc", "6c", 0, 0, 0.1199], ["Sc", "6c", 0, 0, 0.3714], ["Pd", "6c", 0, 0, 0.241], ["Au", "3a", 0, 0, 0], ["In", "3b", 0, 0, 0.5]], "relaxed_in": "r²SCAN", "starting_structure": "a calculated one from the Alexandria database"}, "ground_state": {"method": "r²SCAN", "program": "dft", "energy_above_hull_meV_per_atom": 37, "magnetic_order": "none"}, "notes_on_the_results": {"notes": ["The parameters are for atoms at rest. Velocities are for the γ ray of 77.3 keV. The splitting has the sign of eQVzz, for the ground level's tabulated quadrupole moment Q of +547 mb (Stone, IAEA, INDC(NDS)-0833, 2021).", "At Au the isomer shift comes out as +6.71 mm/s.", "At Au, a coarser mesh of k-points changes the quadrupole splitting by 0.04 mm/s.", "By Löwdin's projections in the DFT code, Au's d orbitals hold 9.57 electrons, and dxy + dx²−y² − (dxz + dyz)/2 − dz² is 0.00, with z along the axis of Vzz. These counts move charge from anions to cations, so they compare only between sites with like neighbours, and to about 0.03 electron. A positive imbalance makes Vzz more positive, but uneven p orbitals, which aren't counted, often outweigh it.", "The isomer shift is against a source in Pt, from the density at the nucleus by a straight line that is fitted to the measured shifts of 12 sites. It misses those by nearly a fifth of their range, so the shift isn't given as a value."]}, "run_times": {"this_property": ["r²SCAN single point with electric field gradients (8 atoms, 2,916 k-points): 3.1 min on 4 vCPUs (Intel Xeon).", "r²SCAN single point with electric field gradients on a coarser k-mesh as a check (8 atoms, 1,323 k-points): 28 s on 4 vCPUs (Intel Xeon).", "r²SCAN single point (8 atoms, 784 k-points): 27 s on 4 vCPUs (AMD EPYC).", "Together these used 16 vCPU-minutes."]}}